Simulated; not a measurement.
{"formula": "Sm3Au3Sb4", "space_group": "I-43d", "property": "electric field gradients and quadrupole couplings", "method": {"name": "r²SCAN+rVV10", "program": "our DFT code", "known_error": "These runs use's own PAW data, which differ from the ground state's."}, "notes": ["The gradients are for atoms at rest. Vzz is the tensor's principal value of largest size. A coupling is the size of eQVzz/h, for the isotope's tabulated quadrupole moment Q (Stone, IAEA, INDC(NDS)-0833, 2021).", "Spin–orbit coupling is left out, which can move the gradients at and beside Au and Sb. In our tests it moved some heavy elements' by next to nothing, and Bi's in Bi₂Se₃ by over half.", "Any hyperfine field from the 4f moments of Sm is left out.", "The remaining notes are on the crystal's structure and ground state.", "Sm is calculated as trivalent, with its 4f electrons held in the core, so their moment and levels are left out. Its PAW file is pslibrary's, regenerated with an added f projector that was set by agreement with VASP.", "Sm's empty 4f level may really lie below the conduction band, and narrow the gap.", "Without spin–orbit coupling, a narrow gap in r²SCAN+rVV10 of a compound of Sb, Te, Hg or Tl can be too wide as well as too narrow.", "The ground state's values with spin–orbit coupling are our DFT code's without it, plus the changes that VASP finds in r²SCAN, since our DFT code can't add it with our PAW files that hold 4f electrons in the core."], "structure": {"cell": {"a": 9.947}, "sites": [["Sm", "12a", 0.375, 0, 0.25], ["Au", "12b", 0.875, 0, 0.25], ["Sb", "16c", 0.0866, 0.0866, 0.0866]], "relaxed_in": "r²SCAN+rVV10", "starting_structure": "a calculated one from the Materials Project"}, "values": {"sites": {"Sm": {"Vzz_1e21_V_per_m2": null}, "Au": {"Vzz_1e21_V_per_m2": 0.24, "asymmetry": 0.0, "Vzz_axis": "along ⟨100⟩", "isotope": "197Au", "quadrupole_coupling_size_MHz": 3.16, "highest_NQR_line_MHz": 1.58}, "Sb": {"Vzz_1e21_V_per_m2": -23.2, "asymmetry": 0.0, "isotope": "121Sb", "quadrupole_coupling_size_MHz": 305, "highest_NQR_line_MHz": 91.5}}}, "ground_state": {"method": "r²SCAN+rVV10", "program": "our DFT code", "energy_above_hull_meV_per_atom": 0, "magnetic_order_without_4f_moments": "none"}, "notes_on_the_results": {"notes": ["In 10²¹ V/m², Vzz comes out as +5.0 (asymmetry 0.00) at Sm. That isn't given as a value, since the 4f electrons are frozen as a round shell, which leaves out their own gradient.", "Among the atoms of Au, Vzz lies along 3 different directions.", "By Löwdin's projections in our DFT code, Au's d orbitals hold 9.58 electrons, and dxy + dx²−y² − (dxz + dyz)/2 − dz² is +0.02, with z along the axis of Vzz. These counts move charge from anions to cations, so they compare only between sites with like neighbours, and to about 0.03 electron. A positive imbalance makes Vzz more positive, but uneven p orbitals, which aren't counted, often outweigh it.", "The gradient at Au is less sure than the known error says. Those of linear gold(I) were 11 to 38% too small, and those of square-planar gold(III) up to 1.9 mm/s off, most of all where the measured one is near zero."]}, "run_times": {"this_property": ["Our DFT code, r²SCAN+rVV10 single point with electric field gradients (20 atoms, 5×5×5 k-mesh): 64 s on 4 vCPUs (Intel Xeon).", "Our DFT code, r²SCAN+rVV10 single point (20 atoms, 5×5×5 k-mesh): 70 s on 4 vCPUs (AMD EPYC).", "Together these used 8.9 vCPU-minutes."]}}